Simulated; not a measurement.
{"formula": "CoInTeO6", "space_group": "P312", "property": "lattice thermal conductivity", "of": {"temperature_K": 300}, "method": {"name": "the phonons' Boltzmann equation with three-phonon, four-phonon and isotope scattering, and wave-like tunnelling between branches, on forces from r²SCAN+U", "program": "The DFT code, phono3py 4.13 and FourPhonon 1.3, with our own scripts for the force constants", "known_error": "In our test of r²SCAN near 300 K on 44 crystals that are bonded in three dimensions, it lay typically 13% above single crystals' measured values and 50% above polycrystals', and one in ten was off by a factor of 2."}, "notes": ["The conductivity is a mean over directions, for the perfect lattice as it is at 0 K, whether or not that survives to this temperature.", "The force constants were fitted to the forces in 158 randomly displaced supercells, with Born charges found by perturbation theory with r²SCAN+U.", "The strongest bonds set the cubic forces' share, which says little of a loosely held atom.", "The carriers' medians are weighted by the heat that each mode carries, and that of the free path needn't be the product of the other two. These medians follow whichever modes still carry the heat, so more scattering can raise them.", "Branches are counted from the lowest at each wavevector.", "The phonons' mesh has 1,331 wavevectors, and a listed mode's share of the heat is that of all its equivalent wavevectors together. The modes nearest Γ also stand for the longer waves that the mesh misses, so their shares, and those of the lowest frequencies, depend on the mesh.", "Tunnelling between branches is in the conductivity, and is left out of the shares of the heat and of the medians.", "The grains' walls are taken to scatter every phonon. The values by axis within one grain include tunnelling.", "The crystal is taken as perfectly ordered, and any mixing of its elements on one kind of site, as in a solid solution, would usually lower the conductivity, and greatly if their masses differ widely.", "Wavevectors q are in the reciprocal axes of the conventional cell.", "The values leave out spin–orbit coupling.", "The remaining notes are on the crystal's structure and ground state.", "In a compound of low-spin Fe, Co or Ni without moments, the gap in r²SCAN+U can be too wide as well as too narrow."], "values": {"conductivity_W_per_m_K": 20, "conductivity_by_axis_W_per_m_K": {"a": 21, "b": 21, "c": 17}, "isotopically_pure_conductivity_W_per_m_K": 20, "conductivity_in_100_nm_grains_W_per_m_K": 10, "conductivity_by_axis_within_one_100_nm_grain_W_per_m_K": {"a": 11, "b": 11, "c": 9.3}, "frequency_below_which_heat_is_carried_in_100_nm_grains_cm-1": {"50%": 106, "90%": 261}, "percent_of_heat_by_the_lowest_three_branches_in_100_nm_grains": 74, "lattice_thermal_diffusivity_mm2_per_s": 7.5, "isochoric_heat_capacity_MJ_per_m3_K": 2.65, "heat_carriers": {"median_free_path_nm": 86, "median_speed_km_per_s": 3.4, "median_lifetime_ps": 22, "percent_of_heat_capacity_that_carries_half_the_heat": 1.0}, "frequency_below_which_heat_is_carried_cm-1": {"50%": 85, "90%": 190}, "percent_of_heat_by_frequency_cm-1": {"0 to 50": 17, "50 to 100": 49, "100 to 150": 20, "150 to 200": 5, "200 to 250": 3, "250 to 300": 3, "over 300": 3}, "percent_of_heat_by_branch": {"1": 26, "2": 27, "3": 33, "4": 2, "5": 1, "6": 2, "7 to 27": 9}, "modes_that_carry_the_most_heat": [{"branch": 3, "at": "q = (1/11, 0, 0)", "equivalent_wavevectors": 6, "frequency_cm-1": 51, "speed_km_per_s": 7.2, "lifetime_ps": 92, "percent_of_heat": 8.1}, {"branch": 1, "at": "q = (1/11, 0, 1/11)", "equivalent_wavevectors": 12, "frequency_cm-1": 33, "speed_km_per_s": 3.4, "lifetime_ps": 150, "percent_of_heat": 5.0}, {"branch": 3, "at": "q = (1/11, 0, 1/11)", "equivalent_wavevectors": 12, "frequency_cm-1": 64, "speed_km_per_s": 6.6, "lifetime_ps": 33, "percent_of_heat": 4.2}, {"branch": 2, "at": "q = (1/11, 0, 0)", "equivalent_wavevectors": 6, "frequency_cm-1": 28, "speed_km_per_s": 4.0, "lifetime_ps": 100, "percent_of_heat": 2.8}, {"branch": 3, "at": "q = (0, 0, 1/11)", "equivalent_wavevectors": 2, "frequency_cm-1": 39, "speed_km_per_s": 5.8, "lifetime_ps": 140, "percent_of_heat": 2.7}, {"branch": 3, "at": "q = (1/11, 1/11, 0)", "equivalent_wavevectors": 6, "frequency_cm-1": 87, "speed_km_per_s": 6.7, "lifetime_ps": 39, "percent_of_heat": 2.2}, {"branch": 2, "at": "q = (1/11, 0, 1/11)", "equivalent_wavevectors": 12, "frequency_cm-1": 37, "speed_km_per_s": 3.8, "lifetime_ps": 46, "percent_of_heat": 2.0}, {"branch": 3, "at": "q = (2/11, 0, 1/11)", "equivalent_wavevectors": 12, "frequency_cm-1": 106, "speed_km_per_s": 6.1, "lifetime_ps": 21, "percent_of_heat": 1.8}], "heat_capacity_weighted_anharmonic_linewidth_percent_of_frequency": 0.64, "cubic_forces_at_classical_thermal_displacements_percent_of_harmonic": 12, "four_phonon_percent_of_heat_carrying_phonons_scattering": 3, "tunnelling_percent_of_conductivity": 1}, "structure": {"cell": {"a": 4.982, "c": 4.623}, "sites": [["Co", "1a", 0, 0, 0], ["In", "1d", "1/3", "2/3", 0.5], ["Te", "1e", "2/3", "1/3", 0], ["O", "6l", 0.3301, 0.0239, 0.7729]], "relaxed_in": "r²SCAN+U (U = 2.3 eV on Co)", "starting_structure": "a guess, made by putting other elements into another crystal's structure, and relaxing or resizing it with learned potentials"}, "ground_state": {"method": "r²SCAN+U", "program": "dft", "energy_above_hull_meV_per_atom": 0, "magnetic_order": "none"}, "notes_on_the_results": {"notes": ["The conductivity would be 3% higher without four-phonon scattering, and unchanged in the relaxation-time approximation.", "Our own correction for the longest sound waves, which phono3py's mesh samples poorly, gives 12% of the conductivity.", "By the fitted force constants, the lowest optical mode at Γ is 158 cm⁻¹, moving the atoms mostly along c, with 51% of its kinetic energy on In, 37% on O and 11% on Co; and the lowest mode of the waves that double the cell, at L, is 90 cm⁻¹, with 58% of its kinetic energy on In and 26% on Te. A mode can be low because its atoms are heavy, so these shares needn't show which atom is held most loosely.", "A separate calculation of its harmonic spectrum, by frozen waves, found no imaginary mode at its own wavevectors."]}, "run_times": {"this_property": ["Drawing of randomly displaced supercells: 2 s on 4 vCPUs (AMD EPYC).", "r²SCAN+U single point, 162 runs: from 7 s (27 atoms, 9 k-points) to 29 s (45 atoms, 12 k-points) on 4 vCPUs (AMD EPYC), summing to 44 min.", "r²SCAN+U DFPT permittivity and Born charges with their ground state (9 atoms, 150 k-points, further k-points of its own for the field's response): 19 s on 16 vCPUs (AMD EPYC).", "phono3py and FourPhonon, phonon Boltzmann transport with three-phonon scattering and randomly sampled four-phonon processes, after a fit of force constants to given forces (9 atoms, 1,331 three-phonon q-points): 4.7 min on 16 vCPUs (AMD EPYC).", "Together these used 4.2 vCPU-hours."]}}